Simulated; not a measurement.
{"material": "Si/Si₀.₆₂₅Ge₀.₃₄₃₇₅Sn₀.₀₃₁₂₅ on Si(001)", "family": "junctions of silicon, germanium and tin", "design": {"substrate": "Si", "face": "001", "first": "Si", "second": "Si0.625Ge0.34375Sn0.03125"}, "junction": "Si/Si₀.₆₂₅Ge₀.₃₄₃₇₅Sn₀.₀₃₁₂₅ on Si(001)", "substrate": "Si", "face": "001", "method": "VASP. Each layer is strained to the substrate's lattice and relaxed in r²SCAN+rVV10. Its band edges are HSE06's, plus the shift that spin–orbit coupling gives the valence edge in r²SCAN. A superlattice of the two, relaxed in r²SCAN, lines them up. An alloy's conduction edge is the centre of its lowest unfolded valley. Its valence edge comes from the centre of its cell's three top levels, split again by the standard three-band formula, with its parents' calculated splitting under this strain and the cell's own strength of spin–orbit coupling.", "check_against_measurements": {"summary": "Against 19 measured junctions on (001), the barrier for holes missed by 0.10 eV on average, which passed narrowly. Most were measured by only one laboratory each, 17 have pure silicon as one side, and only three differ in tin, by up to 10%. The four barriers for electrons all join silicon to alloys with at most 35% germanium, so those in germanium-rich or tin alloys are unchecked, as are junctions of germanium with its tin alloys, the (110) face and the gaps.", "properties": {"barrier for holes": {"bar": "met", "least_change_taken_as_resolved": "0.2 eV"}, "barrier for electrons": {"bar": "missed, with only four measured junctions against the six needed, though those were 0.05 eV off on average", "least_change_taken_as_resolved": "0.2 eV"}}}, "limits": "The atoms are at rest and the interfaces abrupt. Each layer is taken as coherent and uniform, whether or not it could be grown so. This method's gaps are mostly too small, by up to about 0.3 eV in cubic III–V compounds, 0.5 in cubic II–VI ones and 0.9 in ZnO, so it can close a narrow gap that is really open. Against the centre of the top levels in cells of 256 atoms, in r²SCAN without spin–orbit coupling, an alloy's valence edge was mostly within 0.04 eV, but up to 0.12 too low in alloys of very unlike anions, whose highest, partly localised level lay up to 0.18 above it. The small cell also mixes the valleys, so the conduction edge can lie 0.3 eV above the cell's lowest level, and is then uncertain by about 0.1.", "definition": "A barrier is the step in energy that a carrier meets in passing from the first layer into the second, as the mean of the superlattice's two interfaces. For electrons it is the second layer's conduction edge less the first's, and for holes the first layer's valence edge less the second's.", "barriers_eV": {"HSE06": {"electrons": 0.101, "holes": -0.429}, "HSE06 with spin–orbit coupling": {"electrons": 0.101, "holes": -0.471}}, "alignment_as_calculated": "of type II, with electrons in the first layer and holes in the second, whose edges lie 0.65 eV apart, though its smaller barrier is near enough to zero for the method's error to change the type", "first_layer": {"material": "Si", "cell": "four atoms", "unstrained_a_by_Vegards_law_A": 5.432, "mean_strain_in_plane_percent": 0.0, "strain_along_growth_axis_percent": 0.0, "mean_tensile_stress_in_plane_GPa": 0.0, "mean_bond_lengths_A": {"Si–Si": 2.352}, "band_gap_eV": {"HSE06": 1.138, "HSE06 with spin–orbit coupling": 1.123}, "HSE06_valleys_above_conduction_edge_eV": {"Δ": [-0.0, -0.0, 0.0], "X": [0.15, 0.15, 0.15], "L": [1.1, 1.1, 1.1, 1.1], "Γ": [2.18]}, "r2SCAN_splitting_of_top_two_valence_bands_eV": 0.0, "structure_before_relaxing": {"cell_A": [[3.841, 0.0, 0.0], [0.0, 3.841, 0.0], [0.0, 0.0, 5.432]], "symbols": ["Si", "Si", "Si", "Si"], "positions_A": [[0.0, 0.0, 0.679], [1.92, 0.0, 2.037], [1.92, 1.92, 3.395], [0.0, 1.92, 4.753]]}, "structure_after_relaxing": {"cell_A": [[3.841, 0.0, 0.0], [0.0, 3.841, 0.0], [0.0, 0.0, 5.432]], "symbols": ["Si", "Si", "Si", "Si"], "positions_A": [[0.0, 0.0, 0.679], [1.92, 0.0, 2.037], [1.92, 1.92, 3.395], [0.0, 1.92, 4.753]]}}, "second_layer": {"material": "Si0.625Ge0.34375Sn0.03125", "cell": "one special quasirandom structure of 32 atoms", "unstrained_a_by_Vegards_law_A": 5.541, "mean_strain_in_plane_percent": -1.97, "strain_along_growth_axis_percent": 1.24, "mean_tensile_stress_in_plane_GPa": -3.3, "mean_bond_lengths_A": {"Ge–Ge": 2.422, "Ge–Sn": 2.545, "Si–Ge": 2.378, "Si–Si": 2.344, "Si–Sn": 2.509}, "band_gap_eV": {"HSE06": 0.811, "HSE06 with spin–orbit coupling": 0.753}, "HSE06_valleys_above_conduction_edge_eV": {"Δ": [0.0, 0.0, 0.26], "X": [0.14, 0.12, 0.36], "L": [0.75, 0.74, 0.73, 0.72], "Γ": [2.06]}, "splitting_of_top_two_valence_bands_from_its_parents_under_this_strain_eV": 0.09, "small_cells_own_highest_level_above_the_valence_edge_eV": 0.008, "structure_before_relaxing": {"cell_A": [[7.682, 0.0, 0.0], [0.0, 7.682, 0.0], [0.0, 0.0, 11.291]], "symbols": ["Ge", "Ge", "Si", "Sn", "Si", "Si", "Si", "Ge", "Si", "Si", "Si", "Si", "Si", "Ge", "Si", "Si", "Ge", "Si", "Ge", "Si", "Si", "Ge", "Si", "Ge", "Ge", "Ge", "Ge", "Si", "Si", "Si", "Si", "Si"], "positions_A": [[0.0, 0.0, 0.706], [1.92, 0.0, 2.117], [1.92, 1.92, 3.528], [0.0, 1.92, 4.94], [0.0, 0.0, 6.351], [1.92, 0.0, 7.762], [1.92, 1.92, 9.174], [0.0, 1.92, 10.585], [0.0, 3.841, 0.706], [1.92, 3.841, 2.117], [1.92, 5.762, 3.528], [0.0, 5.762, 4.94], [0.0, 3.841, 6.351], [1.92, 3.841, 7.762], [1.92, 5.762, 9.174], [0.0, 5.762, 10.585], [3.841, 0.0, 0.706], [5.762, 0.0, 2.117], [5.762, 1.92, 3.528], [3.841, 1.92, 4.94], [3.841, 0.0, 6.351], [5.762, 0.0, 7.762], [5.762, 1.92, 9.174], [3.841, 1.92, 10.585], [3.841, 3.841, 0.706], [5.762, 3.841, 2.117], [5.762, 5.762, 3.528], [3.841, 5.762, 4.94], [3.841, 3.841, 6.351], [5.762, 3.841, 7.762], [5.762, 5.762, 9.174], [3.841, 5.762, 10.585]]}, "structure_after_relaxing": {"cell_A": [[7.682, 0.0, 0.0], [0.0, 7.682, 0.0], [0.0, 0.0, 11.22]], "symbols": ["Ge", "Ge", "Si", "Sn", "Si", "Si", "Si", "Ge", "Si", "Si", "Si", "Si", "Si", "Ge", "Si", "Si", "Ge", "Si", "Ge", "Si", "Si", "Ge", "Si", "Ge", "Ge", "Ge", "Ge", "Si", "Si", "Si", "Si", "Si"], "positions_A": [[-0.019, -0.026, 0.696], [1.941, -0.028, 2.131], [2.029, 1.955, 3.435], [0.021, 1.921, 4.938], [0.033, -0.117, 6.404], [1.938, -0.026, 7.735], [1.917, 1.896, 9.075], [0.005, 1.946, 10.492], [0.037, 3.867, 0.693], [1.916, 3.87, 2.107], [1.919, 5.729, 3.554], [0.025, 5.76, 4.949], [-0.024, 3.957, 6.404], [1.941, 3.865, 7.73], [1.935, 5.785, 9.14], [0.006, 5.738, 10.496], [3.864, -0.048, 0.668], [5.745, -0.029, 2.087], [5.651, 1.895, 3.433], [3.815, 1.926, 4.923], [3.806, -0.004, 6.297], [5.743, -0.026, 7.726], [5.766, 1.95, 9.075], [3.838, 1.92, 10.471], [3.803, 3.887, 0.667], [5.77, 3.872, 2.063], [5.765, 5.787, 3.555], [3.817, 5.757, 4.936], [3.86, 3.845, 6.298], [5.738, 3.867, 7.723], [5.747, 5.73, 9.143], [3.837, 5.761, 10.47]]}}, "superlattice_before_relaxing": {"cell_A": [[7.682, 0.0, 0.0], [0.0, 7.682, 0.0], [0.0, 0.0, 33.126]], "symbols": ["Si", "Si", "Si", "Si", "Si", "Si", "Si", "Si", "Si", "Si", "Si", "Si", "Si", "Si", "Si", "Si", "Si", "Si", "Si", "Si", "Si", "Si", "Si", "Si", "Si", "Si", "Si", "Si", "Si", "Si", "Si", "Si", "Si", "Si", "Si", "Si", "Si", "Si", "Si", "Si", "Si", "Si", "Si", "Si", "Si", "Si", "Si", "Si", "Ge", "Ge", "Si", "Sn", "Si", "Si", "Si", "Ge", "Si", "Si", "Si", "Si", "Si", "Ge", "Si", "Si", "Ge", "Si", "Ge", "Si", "Si", "Ge", "Si", "Ge", "Ge", "Ge", "Ge", "Si", "Si", "Si", "Si", "Si", "Ge", "Ge", "Si", "Sn", "Si", "Si", "Si", "Si", "Ge", "Si", "Ge", "Si", "Ge", "Ge", "Ge", "Si"], "positions_A": [[0.0, 0.0, 0.679], [1.92, 0.0, 2.037], [1.92, 1.92, 3.395], [0.0, 1.92, 4.753], [0.0, 0.0, 6.111], [1.92, 0.0, 7.469], [1.92, 1.92, 8.827], [0.0, 1.92, 10.185], [0.0, 0.0, 11.543], [1.92, 0.0, 12.901], [1.92, 1.92, 14.259], [0.0, 1.92, 15.617], [0.0, 3.841, 0.679], [1.92, 3.841, 2.037], [1.92, 5.762, 3.395], [0.0, 5.762, 4.753], [0.0, 3.841, 6.111], [1.92, 3.841, 7.469], [1.92, 5.762, 8.827], [0.0, 5.762, 10.185], [0.0, 3.841, 11.543], [1.92, 3.841, 12.901], [1.92, 5.762, 14.259], [0.0, 5.762, 15.617], [3.841, 0.0, 0.679], [5.762, 0.0, 2.037], [5.762, 1.92, 3.395], [3.841, 1.92, 4.753], [3.841, 0.0, 6.111], [5.762, 0.0, 7.469], [5.762, 1.92, 8.827], [3.841, 1.92, 10.185], [3.841, 0.0, 11.543], [5.762, 0.0, 12.901], [5.762, 1.92, 14.259], [3.841, 1.92, 15.617], [3.841, 3.841, 0.679], [5.762, 3.841, 2.037], [5.762, 5.762, 3.395], [3.841, 5.762, 4.753], [3.841, 3.841, 6.111], [5.762, 3.841, 7.469], [5.762, 5.762, 8.827], [3.841, 5.762, 10.185], [3.841, 3.841, 11.543], [5.762, 3.841, 12.901], [5.762, 5.762, 14.259], [3.841, 5.762, 15.617], [7.663, 7.656, 16.992], [1.941, 7.654, 18.427], [2.029, 1.955, 19.731], [0.021, 1.921, 21.234], [0.033, 7.565, 22.7], [1.938, 7.656, 24.031], [1.917, 1.896, 25.371], [0.005, 1.946, 26.788], [0.037, 3.867, 16.989], [1.916, 3.87, 18.403], [1.919, 5.729, 19.85], [0.025, 5.76, 21.245], [7.658, 3.957, 22.7], [1.941, 3.865, 24.026], [1.935, 5.785, 25.436], [0.006, 5.738, 26.792], [3.864, 7.634, 16.964], [5.745, 7.653, 18.383], [5.651, 1.895, 19.729], [3.815, 1.926, 21.219], [3.806, 7.678, 22.593], [5.743, 7.656, 24.022], [5.766, 1.95, 25.371], [3.838, 1.92, 26.767], [3.803, 3.887, 16.963], [5.77, 3.872, 18.359], [5.765, 5.787, 19.851], [3.817, 5.757, 21.232], [3.86, 3.845, 22.594], [5.738, 3.867, 24.019], [5.747, 5.73, 25.439], [3.837, 5.761, 26.766], [7.663, 7.656, 28.212], [1.941, 7.654, 29.647], [2.029, 1.955, 30.95], [0.021, 1.921, 32.454], [0.037, 3.867, 28.209], [1.916, 3.87, 29.623], [1.919, 5.729, 31.07], [0.025, 5.76, 32.465], [3.864, 7.634, 28.184], [5.745, 7.653, 29.602], [5.651, 1.895, 30.949], [3.815, 1.926, 32.439], [3.803, 3.887, 28.183], [5.77, 3.872, 29.578], [5.765, 5.787, 31.071], [3.817, 5.757, 32.451]]}, "superlattice_after_relaxing": {"cell_A": [[7.682, 0.0, 0.0], [0.0, 7.682, 0.0], [0.0, 0.0, 33.126]], "symbols": ["Si", "Si", "Si", "Si", "Si", "Si", "Si", "Si", "Si", "Si", "Si", "Si", "Si", "Si", "Si", "Si", "Si", "Si", "Si", "Si", "Si", "Si", "Si", "Si", "Si", "Si", "Si", "Si", "Si", "Si", "Si", "Si", "Si", "Si", "Si", "Si", "Si", "Si", "Si", "Si", "Si", "Si", "Si", "Si", "Si", "Si", "Si", "Si", "Ge", "Ge", "Si", "Sn", "Si", "Si", "Si", "Ge", "Si", "Si", "Si", "Si", "Si", "Ge", "Si", "Si", "Ge", "Si", "Ge", "Si", "Si", "Ge", "Si", "Ge", "Ge", "Ge", "Ge", "Si", "Si", "Si", "Si", "Si", "Ge", "Ge", "Si", "Sn", "Si", "Si", "Si", "Si", "Ge", "Si", "Ge", "Si", "Ge", "Ge", "Ge", "Si"], "positions_A": [[0.011, -0.115, 0.78], [1.947, -0.021, 2.077], [1.922, 1.922, 3.404], [-0.004, 1.92, 4.754], [-0.002, 0.001, 6.115], [1.916, 0.005, 7.478], [1.918, 1.919, 8.836], [-0.001, 1.92, 10.184], [-0.003, 0.004, 11.534], [1.911, 0.005, 12.888], [1.917, 1.92, 14.251], [0.01, 1.946, 15.627], [-0.0, 3.956, 0.781], [1.944, 3.862, 2.072], [1.954, 5.76, 3.448], [-0.004, 5.763, 4.757], [-0.003, 3.84, 6.114], [1.916, 3.837, 7.479], [1.921, 5.763, 8.83], [-0.0, 5.762, 10.184], [0.002, 3.837, 11.532], [1.917, 3.836, 12.888], [1.903, 5.762, 14.228], [0.011, 5.737, 15.623], [3.823, 0.001, 0.649], [5.729, -0.021, 2.049], [5.757, 1.918, 3.391], [3.843, 1.92, 4.761], [3.842, 0.013, 6.138], [5.766, 0.004, 7.48], [5.765, 1.92, 8.835], [3.843, 1.918, 10.189], [3.846, 0.001, 11.552], [5.774, 0.005, 12.907], [5.771, 1.931, 14.264], [3.837, 1.921, 15.597], [3.834, 3.841, 0.662], [5.731, 3.863, 2.064], [5.724, 5.765, 3.436], [3.842, 5.762, 4.82], [3.843, 3.828, 6.138], [5.765, 3.837, 7.481], [5.762, 5.762, 8.83], [3.843, 5.764, 10.188], [3.842, 3.84, 11.54], [5.769, 3.836, 12.888], [5.783, 5.752, 14.243], [3.836, 5.76, 15.534], [7.673, 7.682, 17.01], [1.95, 7.657, 18.44], [2.037, 1.958, 19.739], [0.021, 1.92, 21.229], [0.034, 7.564, 22.693], [1.936, 7.655, 24.024], [1.917, 1.895, 25.361], [0.005, 1.946, 26.774], [0.037, 3.842, 17.01], [1.925, 3.867, 18.407], [1.923, 5.727, 19.85], [0.026, 5.76, 21.239], [7.657, 3.957, 22.693], [1.939, 3.865, 24.019], [1.933, 5.786, 25.426], [0.005, 5.739, 26.779], [3.857, 7.647, 16.954], [5.739, 7.654, 18.379], [5.644, 1.89, 19.734], [3.816, 1.925, 21.229], [3.805, 7.676, 22.592], [5.744, 7.655, 24.015], [5.766, 1.951, 25.36], [3.838, 1.92, 26.755], [3.808, 3.875, 16.955], [5.765, 3.867, 18.369], [5.764, 5.79, 19.848], [3.818, 5.757, 21.231], [3.862, 3.848, 22.593], [5.74, 3.868, 24.012], [5.748, 5.73, 25.429], [3.836, 5.761, 26.752], [7.659, 7.656, 28.197], [1.939, 7.653, 29.625], [2.024, 1.951, 30.926], [0.022, 1.921, 32.436], [0.039, 3.867, 28.191], [1.912, 3.871, 29.608], [1.915, 5.734, 31.05], [0.026, 5.76, 32.449], [3.866, 7.633, 28.17], [5.745, 7.652, 29.592], [5.652, 1.903, 30.928], [3.812, 1.929, 32.406], [3.799, 3.889, 28.168], [5.771, 3.874, 29.554], [5.766, 5.781, 31.054], [3.814, 5.755, 32.426]]}, "run_times": ["r²SCAN+rVV10 relaxation of a strained layer in VASP, 2 runs (4 to 32 atoms): 43 to 1,180 s each on 16 vCPUs (AMD EPYC).", "r²SCAN and HSE06 levels of a strained layer in VASP, 2 runs (4 to 32 atoms): 32 to 1,605 s each on 16 vCPUs (AMD EPYC, Intel Xeon).", "r²SCAN levels of a strained layer, without and with spin–orbit coupling, in VASP, 2 runs (4 to 32 atoms): 29 to 561 s each on 16 vCPUs (AMD EPYC, Intel Xeon).", "r²SCAN relaxation of the superlattice in VASP (96 atoms): 670 s on 60 vCPUs (AMD EPYC)."]}